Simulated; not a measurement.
{"material": "amorphous Hf₇₂Al₂₈ oxide", "nominal_atomic_percent": {"Al": 9.79, "Hf": 25.17, "O": 65.03}, "how_its_cells_were_made": "The learned potential PET-MAD-S 1.6 cooled 6 melts of about 102 atoms (starting temperature 4100 to 4500 K) at 89 to 98 K/ps, with its pressure corrected to DFT's, to 45% of their starting temperature, and then to 300 K in a few ps. VASP, in r²SCAN+rVV10 without spin, then relaxed each glass's atoms and volume at 0 K. Springs kept the hot anions from pairing. So fast a quench leaves more disorder than a real glass has, and the composition may really crystallise or unmix.", "cells": 6, "density": {"method": "The volume that VASP's r²SCAN+rVV10 gave after the learned potential's quench.", "known_error": "It was 4% from the measured density (root mean square) in 45 oxide glasses and dense films.", "g_per_cm3": 8.18}, "thermal_conductivity": {"method": "Calculated by the harmonic theory of Allen and Feldman, in r²SCAN+rVV10 without spin, by our plane-wave PAW DFT code. That relaxed each cell's atoms again at its volume, to 0.003 eV/Å, and found its force constants by perturbation theory, at 500 eV and Γ. They were interpolated to 4×4×4 wavevectors, with the long-ranged forces of the Born charges. A mode's diffusivity sums its couplings to the others by the heat flux, and we gave that sum's delta function a Gaussian's standard deviation of 1.2 to 1.3 meV, which is four spacings of the lower half of the modes. The modes have Bose–Einstein statistics, and the structure is frozen at every temperature. Anharmonicity, the long free paths of sound waves, any electrons' heat and a film's interfaces are left out.", "known_error": "It usually reads low, and it failed its check on films. For about 55 bulk oxide glasses at room temperature, it gave a median 0.8 of the measured value, and 0.65 to 1.1 for eight in ten. About a quarter of those were measured as diffusivities, which we multiplied by our own heat capacities. For 19 oxide and nitride films the median was 0.8 too, but that range was 0.5 to 1.6, and it predicted the changes between one laboratory's films no better than assuming none. In–Zn and In–Ga–Zn oxides read 0.45 to 0.75, and no oxide of Hf or Zr could be checked. Other temperatures are nearly unchecked, and the cold values can be much lower still, as Si₃N₄'s was at 100 K.", "numerical_tests": "In tests on three to fourteen oxide cells each, other k-points, a higher cutoff or HSE06 moved the value at 300 K by under 2%. Twice the atoms moved Al₂O₃'s by 2%, and SiO₂'s by −1 ± 8%. VASP's force constants, with our own sum, agreed within 3% in two cells.", "cautions": ["Some of these results are doubtful; see the notes after them."], "at_300_k_w_per_m_k": 0.857, "its_standard_error_over_the_cells": 0.008, "by_cell_at_300_k_w_per_m_k": {"1": 0.858, "2": 0.844, "3": 0.863, "4": 0.891, "5": 0.832, "6": 0.853}, "thermal_diffusivity_at_300_k_mm2_per_s": 0.334, "by_temperature_w_per_m_k": {"100 K": 0.383, "150 K": 0.55, "200 K": 0.683, "250 K": 0.784, "300 K": 0.857, "400 K": 0.951, "500 K": 1.0, "600 K": 1.04}, "notes_on_the_results": {"cautions": ["In cells 1 and 3, some interpolated modes away from Γ are imaginary, and are left out.", "In cell 1, halving or doubling the Gaussian changes the value at 100 K by 12%."]}}, "minimum_thermal_conductivity": {"method": "Cahill and Pohl's formula, for comparison, with the speeds of sound from Voigt's averages of VASP's r²SCAN+rVV10 elastic constants. For those a learned potential proposed how the ions follow a strain.", "known_error": "For about 75 oxides and nitrides, the value at 300 K was a median 1.0 times the measured one, and 0.7 to 1.6 for eight in ten. Such cells' Young's moduli average about a fifth under the measured ones, so the speeds are probably a tenth low.", "longitudinal_and_transverse_speeds_km_per_s": [5.31, 2.83], "at_300_k_w_per_m_k": 1.0, "at_high_temperature_w_per_m_k": 1.2}, "thermodynamics": {"method": "Our harmonic sums over the same r²SCAN+rVV10 modes of our DFT code, at constant volume.", "known_error": "They weren't checked against measurements. They leave out anharmonicity, expansion, the glass transition and the configurational entropy.", "heat_capacity_j_per_g_k": {"100 K": 0.122, "150 K": 0.187, "200 K": 0.241, "250 K": 0.283, "300 K": 0.314, "400 K": 0.355, "500 K": 0.378, "600 K": 0.393}, "vibrational_entropy_at_300_k_j_per_k_and_mole_of_atoms": 18.4, "zero_point_energy_mev_per_atom": 73.3}, "vibrations": {"method": "Our sums over the same harmonic r²SCAN+rVV10 modes and Allen–Feldman diffusivities of our DFT code, with the cells pooled. A participation ratio is 1 where all atoms share a mode's energy equally.", "known_error": "They weren't checked against measurements. In four cells of various glasses, VASP's wavenumbers agreed within about 5 cm⁻¹ (root mean square). So small a cell describes the lowest band poorly, and overstates a localised mode's participation ratio.", "columns": ["per cent of the modes", "their mean diffusivity in mm²/s", "per cent of the conductivity at 300 K", "their mean participation ratio at Γ", "per cent of the infrared intensity at Γ, by the Born charges of every cell"], "by_wavenumber_per_cm": {"0 to 50": [1.3, 0.963, 5.1, 0.13, 0.1], "50 to 100": [6.9, 0.461, 13.0, 0.2, 0.7], "100 to 150": [9.0, 0.366, 13.1, 0.23, 1.3], "150 to 200": [7.9, 0.319, 9.8, 0.3, 3.3], "200 to 250": [7.2, 0.275, 7.4, 0.36, 6.1], "250 to 300": [6.9, 0.301, 7.4, 0.37, 10.2], "300 to 350": [6.9, 0.324, 7.5, 0.38, 9.8], "350 to 400": [7.0, 0.32, 7.1, 0.38, 10.2], "400 to 450": [7.0, 0.319, 6.6, 0.36, 10.5], "450 to 500": [7.0, 0.312, 5.9, 0.36, 10.4], "500 to 550": [6.6, 0.294, 4.8, 0.35, 9.9], "550 to 600": [5.9, 0.287, 3.8, 0.32, 8.4], "600 to 650": [4.8, 0.278, 2.7, 0.3, 5.8], "650 to 700": [3.8, 0.282, 2.0, 0.28, 3.1], "700 to 750": [4.0, 0.275, 1.8, 0.25, 3.5], "750 to 800": [3.2, 0.247, 1.2, 0.2, 2.7], "800 to 850": [2.8, 0.169, 0.6, 0.12, 2.1], "850 to 900": [1.4, 0.132, 0.2, 0.09, 1.2], "900 to 950": [0.4, 0.059, 0.0, 0.02, 0.7]}}, "dielectric_response": {"method": "Perturbation theory in r²SCAN+rVV10 by our DFT code, on a shifted 2×2×2 mesh, with the ions' part from the harmonic modes at Γ. One soft mode can dominate that part in a cell, so these are medians over every cell.", "known_error": "These weren't themselves checked against measurements. In 356 oxide cells both constants were a median 2% above those of a method in VASP, whose static constant erred by about 25% against measured oxides. That one was 1.6 to 1.8 times too high for five of nine films with much La or Zr, and only 0.4 to 0.6 of the four highest measured constants, those of Nb₂O₅, SrTa₂O₆, LaLuO₃ and a bismuth borate.", "electronic_dielectric_constant": 4.06, "static_dielectric_constant": 18.8, "mean_born_charges_e": {"Al": 3.01, "Hf": 4.9, "O": -2.35}}, "run_times": ["r²SCAN+rVV10 relaxation, perturbation theory with a field and Allen–Feldman sums in our DFT code, 6 runs (100 to 103 atoms): 602 to 944 s each on 16 vCPUs (AMD EPYC)."]}